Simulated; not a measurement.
{"film": "amorphous InGaZnO₄ of low density (5.24 g/cm³)", "defect": "two H in an oxygen vacancy", "method": "Plane-wave PAW DFT in VASP 6.6.1, with the potentials In_d, Ga_d_GW, Zn, O and H, at 450 eV, in a periodic amorphous cell of about 72 metal atoms, made self-consistent at the one k-point (¼, ¼, ¼). Each run begins with a rough one in PBEsol, which in a charged cell gives a BRMIX warning, as it starts from neutral atoms. Every run is a single point at a structure that r²SCAN relaxed in our DFT code, in a cell that a learned potential had quenched. A defect's structure is a minimum from a search about one site. It needn't be the lowest there, nor its charge the stable one. The cell has one defect for about 100 O, and a uniform background cancels any charge. Its O are matched to the perfect film's by the least movement, which also names any vacant site, and a distance from the defect is from the nearest of that site and its H. r²SCAN and LAK are meta-GGAs, and HSE06 is a screened hybrid. A quadrupole coupling, as NMR sees it, is C_Q = eQV_zz/h, where V_zz is the largest principal value in size of the electric field gradient at the nucleus, with the atoms at rest and no spin. η is that tensor's asymmetry, from 0 to 1, and near 1 the sign of C_Q means little. Q is 2.85783 for ²H, −25.58 for ¹⁷O, 772 for ¹¹⁵In, 107 for ⁷¹Ga and 122 for ⁶⁷Zn, in mb (Pyykkö, Mol. Phys. 116, 1328, 2018), the last good to 8%. The cores are frozen, so their polarisation is left out. The atoms described are any H, any hydroxyl's O, the nearest metal to any H on metal and, where electrons are trapped, the nearby metal or pair of metals whose spheres gain most s electrons in r²SCAN. Beside an H, those must also match the metals that hold the electrons in our DFT code. If that leaves no O or no metal, the most changed one is added, which is that within 4 Å whose 1s level the defect moves most, up or down. In, Ga and Zn count as bonded to O within 2.65, 2.35 and 2.5 Å, and to H within 2.45, 2.2 and 2.25, and H to O within 1.3.", "film's_making": "The film is modelled by 8 cubic, periodic and stoichiometric cells of 168 atoms, with no surface and no hydrogen of their own. A learned potential cooled each from a melt, at 10 K/ps from 1,900 to 700 K, in a swollen box that it then released, which left it less dense, with wider voids. r²SCAN relaxed the cells to zero pressure, though a cube keeps a shear stress of about 1 GPa, and aged them: it put a vacancy (neutral, and +2) or a proton at each O, or a hydride beside each metal atom, relaxed, undid that and relaxed again, and kept any form that was over 0.04 eV lower with no O–O or metal–metal bond. A wider search can still find lower ones. A sputtered or ALD film isn't made so, and its structure may differ.", "known_errors": "Against PySCF's r²SCAN with all electrons in 11 small molecules, the gradients at In, Ga and Zn were on average 10 to 12% too small with the usual potentials, and 2 to 4% with semicore ones, which free the next s and p shells. With either they were about 4% too small at O, and 3% too large at H. In four cells of amorphous InGaZnO₄, semicore potentials raised In's by 10%, Ga's by 9% and Zn's by 4%. No value here is corrected for that. In five defects' cells with the usual potentials, a cutoff of 600 eV or four k-points moved an element's in r²SCAN by under 1% on average. No larger cell was tried, and no second code has repeated a film.", "lab_check": "Against seven measured couplings of Zn, Ga and O in crystalline oxides and hydroxides, r²SCAN's median miss was 20%, which misses our bar of 15%, LAK's 20% and HSE06's 18%. r²SCAN's were 20 to 26% too small at three Ga, 43% at the one Zn, and up to 17% too large at three O. With semicore potentials, which we tried afterwards, its median miss was 18%. We found none at In or H, or in a film.", "series": "Quadrupole couplings: pairs of H in oxygen vacancies in amorphous InGaZnO₄ of low density (5.24 g/cm³)", "cell": {"name": "cell 5, site 151", "atoms_with_no_defect": "In24 Ga24 Zn24 O96", "side_Å": 13.19, "film's_density_g/cm³": 5.24}, "charge": "0", "hydrogen_is": "two H on metals", "metals_about_the_vacant_site_in_the_perfect_film": "Ga2Zn", "atoms_within_4_Å_of_the_defect_or_described_below,_by_their_numbers_in_this_cell,_xyz_in_Å": "the vacant site: -0.61 -0.22 -0.19; H 167: 0.00 0.00 0.00; H 168: -2.17 -0.84 0.12; Ga 25: -2.55 -0.03 -1.15; Ga 42: 0.07 0.28 1.56; Zn 70: 0.78 0.15 -1.74; In 23: -3.51 -0.37 2.32; O 79: -2.80 -2.33 2.28; O 94: -0.15 1.82 -2.07; O 111: -4.25 -0.52 -1.72; O 157: -0.62 2.32 1.52; O 131: 1.81 1.00 1.95; O 76: -2.74 1.76 -0.92; O 108: 0.80 -1.45 2.33; O 96: -1.37 -0.04 2.81; O 100: 0.70 -1.61 -2.44; Ga 47: -2.90 -3.59 0.97; O 102: -1.09 -3.60 0.39; O 137: -2.06 -0.80 -2.85; O 153: 2.46 0.98 -1.44; O 163: 2.69 -1.56 0.00; O 159: -3.85 -3.46 -0.59; O 74: -5.29 -0.29 1.10; In 15: -3.58 -2.56 -2.40; In 10: -1.16 3.10 -0.56; In 9: 3.28 0.74 0.40; O 81: -3.61 1.79 2.20; Ga 44: -0.74 -1.97 -3.49; Ga 29: -5.76 -0.15 -0.72; In 22: -0.88 -2.15 3.43; In 12: 1.38 3.24 1.51; In 8: 2.05 -2.86 -1.53; In 4: 1.80 2.93 -1.81", "nuclei": [{"nucleus": "²H of atom 167", "is": "an H on metal", "neighbours_(and_how_many_O_each_metal_has)": "Ga at 1.59 Å (4 O), Zn at 1.91 Å (3 O); nearest O at 2.76 and 2.84 Å", "C_Q_MHz": {"r²SCAN": 0.085, "LAK": 0.087, "HSE06": 0.087}, "η": {"r²SCAN": 0.09, "LAK": 0.09, "HSE06": 0.09}}, {"nucleus": "²H of atom 168", "is": "an H on metal", "neighbours_(and_how_many_O_each_metal_has)": "Ga at 1.55 Å (3 O); nearest O at 2.70 and 2.79 Å", "C_Q_MHz": {"r²SCAN": 0.075, "LAK": 0.078, "HSE06": 0.075}, "η": {"r²SCAN": 0.03, "LAK": 0.02, "HSE06": 0.04}}, {"nucleus": "¹⁷O of atom 111", "is": "the most changed O within 4 Å", "neighbours_(and_how_many_O_each_metal_has)": "Ga at 1.85 Å (4 O), Ga at 1.85 Å (3 O), In at 2.25 Å (6 O), In at 2.47 Å (6 O)", "from_the_defect_Å": 2.79, "in_the_perfect_film": "Ga at 1.85 Å (4 O), Ga at 1.88 Å (4 O), In at 2.17 Å (6 O)", "moved_from_there_Å": 1.2, "in_the_perfect_film_in_r²SCAN": {"C_Q_MHz": 4.05, "η": 0.82}, "C_Q_MHz": {"r²SCAN": -1.79, "LAK": -1.66, "HSE06": -1.91}, "η": {"r²SCAN": 0.4, "LAK": 0.34, "HSE06": 0.44}}, {"nucleus": "⁷¹Ga of atom 42", "is": "the nearest metal to an H on metal", "neighbours": "O at 1.92, 1.93, 2.03 and 2.15 Å; H at 1.59 Å; nearest metal Zn at 2.95 Å", "from_the_defect_Å": 1.59, "in_the_perfect_film": "O at 1.84, 1.93, 1.93, 2.06 and 2.13 Å; nearest metal Zn at 2.94 Å", "moved_from_there_Å": 0.18, "in_the_perfect_film_in_r²SCAN": {"C_Q_MHz": 11.7, "η": 0.72}, "C_Q_MHz": {"r²SCAN": 14.6, "LAK": 14.7, "HSE06": 14.9}, "η": {"r²SCAN": 0.95, "LAK": 0.94, "HSE06": 0.94}}, {"nucleus": "⁷¹Ga of atom 25", "is": "the nearest metal to an H on metal", "neighbours": "O at 1.82, 1.85 and 1.93 Å; H at 1.55 Å; nearest metal In at 3.00 Å", "from_the_defect_Å": 1.55, "in_the_perfect_film": "O at 1.81, 1.84, 1.85 and 1.91 Å; nearest metal Zn at 2.95 Å", "moved_from_there_Å": 0.4, "in_the_perfect_film_in_r²SCAN": {"C_Q_MHz": 18.3, "η": 0.18}, "C_Q_MHz": {"r²SCAN": 26.5, "LAK": 26.5, "HSE06": 27.2}, "η": {"r²SCAN": 0.76, "LAK": 0.75, "HSE06": 0.75}}], "other_atoms_within_4_Å": {"columns": "the atom (and its neighbours), its distance from the defect in Å, C_Q in MHz in the perfect film in r²SCAN, the same here in r²SCAN, LAK and HSE06, and η here in r²SCAN", "rows": ["Zn 70 (3 O and 1 H, was 4 O) 1.91 25.0 34.5 34.7 35.2 0.51", "In 23 (5 O) 2.62 184 -204 -201 -215 0.78", "O 79 (In2Ga) 2.70 5.60 5.69 5.28 5.90 0.48", "O 94 (In2Zn2) 2.76 1.65 -1.90 -1.74 -1.91 0.82", "O 157 (In2GaZn) 2.84 -1.86 -1.87 -1.82 -1.85 0.14", "O 131 (In3Ga) 2.85 -2.30 -1.95 -1.93 -2.00 0.94", "O 76 (In2Ga) 2.86 -4.12 4.75 4.37 5.03 0.78", "O 108 (In3Ga) 2.86 2.53 2.51 2.33 2.64 0.27", "O 96 (In2GaZn) 2.92 2.41 2.40 2.33 2.40 0.62", "O 100 (InGaZn) 2.95 5.49 5.50 4.98 5.75 0.30", "Ga 47 (4 O) 2.96 -21.6 -17.9 -18.1 -18.6 0.47", "O 102 (InGa2) 2.97 3.04 3.10 2.84 3.20 0.37", "O 137 (In2Ga2) 2.98 3.49 -3.34 -3.20 -3.39 0.59", "O 153 (In2Zn) 3.02 3.20 3.27 2.95 3.42 0.70", "O 163 (In3Zn) 3.11 4.02 3.62 3.41 3.79 0.74", "O 159 (InGaZn) 3.19 -4.18 5.12 4.71 5.37 0.90", "O 74 (InGa2) 3.31 5.44 5.83 5.38 6.07 0.34", "In 15 (6 O) 3.36 -270 -264 -263 -277 0.26", "In 10 (6 O) 3.36 -289 -276 -273 -288 0.70", "In 9 (5 O) 3.39 -274 -269 -267 -286 0.71", "O 81 (InGaZn, was In2GaZn) 3.65 2.84 3.51 3.28 3.64 0.23", "Ga 44 (4 O) 3.74 18.2 15.4 15.3 16.0 0.93", "Ga 29 (4 O) 3.75 13.4 -15.8 -15.8 -16.6 0.15", "In 22 (6 O, was 5 O) 3.79 206 220 219 229 0.88", "In 12 (6 O) 3.83 -188 195 192 204 0.97", "In 8 (4 O) 3.84 303 350 344 370 0.39", "In 4 (5 O) 3.88 269 287 284 301 0.66"]}, "run_times": ["r²SCAN ground state, with core levels and field gradients, in VASP, 2 runs (168 to 169 atoms): 764 to 902 s each on 16 vCPUs (AMD EPYC, Intel Xeon).", "LAK ground state, with core levels and field gradients, in VASP (169 atoms): 839 s on 16 vCPUs (AMD EPYC).", "HSE06 ground state, with core levels and field gradients, in VASP (169 atoms): 3,918 s on 16 vCPUs (AMD EPYC)."]}